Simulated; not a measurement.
{"formula": "Pd4SbAs", "space_group": "Cmc2_1", "property": "optical response and colour of a metal", "method": {"name": "r²SCAN", "program": "dft", "known_error": "In our tests on 21 metals, its reflectance near 633 nm missed the measured one by 4 percentage points in the median, but by 19 to 28 in copper, TiN and AuAl₂, and in an earlier test by 38 in VN."}, "notes": ["The spectrum is that of independent particles, without local fields or spin–orbit coupling. The free electrons' damping isn't calculated, but taken as 0.1 eV. The transitions between bands are smeared by 0.1 eV, and their lifetimes, which would smooth peaks and dips, are left out.", "A reflectance is a flat surface's at normal incidence, and the colour is that of its mirror reflection in daylight. They and ε are means over polarisations. The film is free-standing and has that mean ε, and the sunlight is AM1.5G. The sphere is far smaller than the wavelength, and a value for a range is a mean over photon energy.", "The lowest plasmon is taken as the first energy at which ε₁ rises through zero with an ε₂ under 2, or under 5 if that zero is sharp. The strongest peak of energy loss can lie far higher. Over 8 eV ε₁ often grazes zero, so the plasmon can be many eV wide, and another zero could have counted. Its energy hasn't been tested against measurement."], "caution": "The crystal's structure or ground state is in some doubt; see the notes after the results.", "structure": {"cell": {"a": 3.33, "b": 17.499, "c": 6.825}, "sites": [["Pd", "4a", 0, 0.0382, 0], ["Pd", "4a", 0, 0.1781, 0.4019], ["Pd", "4a", 0, 0.3258, 0.5434], ["Pd", "4a", 0, 0.4093, 0.1827], ["Sb", "4a", 0, 0.4402, 0.8069], ["As", "4a", 0, 0.2065, 0.7756]], "relaxed_in": "r²SCAN", "starting_structure": "a calculated one from the Open Quantum Materials Database"}, "values": {"unscreened_plasma_energy_of_free_electrons_eV": 2.98, "least_unscreened_plasma_energy_over_polarisations_eV": 2.9, "polarisation_of_plasmon_and_onset": "none, as they are those of the mean ε", "lowest_plasmon_eV": 16.73, "interband_onset_eV": null, "reflectance_percent": {"450 nm": 53, "550 nm": 56, "633 nm": 59, "650 nm": 60}, "permittivity_at_633_nm": {"ε1": -5.5, "ε2": 19}, "interband_ε2": {"0.5 eV": 93, "0.75 eV": 63, "1 eV": 43, "1.25 eV": 36, "1.5 eV": 30, "2 eV": 18, "3 eV": 10, "5 eV": 6.9}, "plasmonic_quality_−ε1/ε2_at_633_nm": 0.29, "colour_CIELAB": {"L*": 80, "a*": 1, "b*": 4, "C*": 4}, "sunlight_absorbed_by_an_opaque_piece_percent": 39, "daylight_through_a_10_nm_film_percent": 26, "width_of_hyperbolic_range_eV": 0.0, "absorption_of_a_small_sphere_in_water_um2_per_um3": {"400 to 700 nm": 19, "700 to 1350 nm": 4.4}, "mean_interband_ε2_from_800_to_2500_nm": 50}, "ground_state": {"method": "r²SCAN", "program": "dft", "energy_above_hull_meV_per_atom": 31, "magnetic_order": "none"}, "notes_on_the_results": {"notes": ["The free electrons' plasma energy is 2.98 eV (3.1 along a, 2.9 along b and 2.9 along c). The mean ε₁ first rises through zero at 3.68 eV, but with an ε₂ of 8.7 that is too damped to count as a plasmon. The lowest zero that is sharp, or has little loss, is the plasmon at 16.73 eV.", "The mean ε₂ of the transitions between bands is already over 1 at 0.3 eV, the lowest energy that is looked at, so no onset is given. A clear window, in which it stays under 1 just above the plasmon, is looked for only where the plasmon lies under 5 eV.", "At 633 nm, depending on the polarisation, it reflects 59% along a, 57% along b and 62% along c, a contrast of 5 points.", "The absorption of a small sphere of it in water has no strong, clear peak between 0.5 and 5 eV, but rises to 58 μm² per μm³ by 5 eV. The sphere's plasmon needs ε₁ near −3.5 and a small ε₂.", "From 4.11 eV to 5.07 eV, ε₁ is negative for one polarisation and positive for another, and that is the widest of several such stretches. But to count as hyperbolic it has to be larger in size than ε₂ in both, and no such range is 0.05 eV wide. Within that stretch it comes nearest at 4.68 eV, where ε is 1.4 + 6.8i along a, −1.0 + 7.3i along b and −1.0 + 8.2i along c.", "The remaining notes are on the crystal's structure and ground state.", "Another structure of this formula, one from OQMD in space group Cmc2_1 too but with its atoms arranged differently, lies 30 meV per atom below the crystal."]}, "run_times": {"this_property": ["r²SCAN single point with independent-particle optics (12 atoms, 320 k-points, 160-point k-mesh for the optics, 203 bands, k·p interpolation between the k-points): 4.2 min on 4 vCPUs (Intel Xeon)."]}}